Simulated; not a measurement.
{"formula": "Gd3SiI3", "space_group": "I4_132", "property": "magnetic moments under pressure", "method": {"name": "r²SCAN+rVV10, from cells of slightly less and more volume with the shape and atoms relaxed, at 0 K", "program": "dft", "known_error": "In our tests of r²SCAN on three strongly magnetic metals, the net moment's fall with pressure was within 12% of the measured one in two of them, but three times too small in YFe₂, and in 29 crystals whose d ln m/d ln V was 1 or more, another meta-GGA found no magnetic order in half, and typically differed by a factor of two in the rest."}, "notes": ["The values leave out spin–orbit coupling.", "The remaining notes are on the crystal's structure and ground state.", "Without a U, r²SCAN+rVV10 can turn an insulating oxide or halide with moments into a metal."], "caution": "The crystal's structure or ground state is in some doubt; see the notes after the results.", "structure": {"cell": {"a": 12.116}, "sites": [["Gd", "24g", 0.125, 0.1072, 0.3572], ["Si", "8a", 0.125, 0.125, 0.125], ["I", "24h", 0.125, 0.3835, 0.8665]], "relaxed_in": "r²SCAN+rVV10", "starting_structure": "a calculated one from the Open Quantum Materials Database"}, "values": {"log_moment_slope_with_log_volume": 0.12, "hydrostatic_bulk_modulus_GPa": 36.4}, "ground_state": {"method": "r²SCAN+rVV10", "program": "dft", "energy_above_hull_meV_per_atom": 0, "magnetic_order": "ferrimagnetic", "kind_of_order_is_decided_in_this_method": false}, "notes_on_the_results": {"notes": ["With 2% less and more volume (steps of 0.02 in ln V), and the shape and atoms relaxed, in the same magnetic order, the pressure changes by +0.77 and −0.69 GPa, which is a bulk modulus of 36.4 GPa.", "The integral of the spin density's size, which is 3.22 μB per atom, changes by −0.23% when squeezed and by +0.23% when stretched, so d ln m/d ln V is 0.12. The net moment changes by −0.040 and +0.031 μB per formula unit.", "The remaining notes are on the crystal's structure and ground state.", "The magnetic order is undecided, since the lowest states are too close to rank with confidence. Its opposed Gd moments are equal, as in an antiferromagnet, and it counts as ferrimagnetic only because the cell that was calculated lacks the symmetry that relates their sites in the structure that is given.", "In its magnetic order, a distortion shifts atoms by up to 0.03 Å, which is averaged out in the structure that is given.", "r²SCAN+rVV10 can choose the wrong magnetic order in a metal."]}, "run_times": {"this_property": ["r²SCAN+rVV10 relaxation in a fixed cell, 5 runs (28 atoms, 5×5×5 k-mesh, spin-polarised): from 3.1 min (1 step) to 8.7 min (3 steps) on 16 vCPUs (Intel Xeon), summing to 32 min."]}}